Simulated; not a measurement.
{"formula": "Eu2SnS4", "space_group": "Pbam", "property": "optical response and colour of a metal", "method": {"name": "r²SCAN+rVV10", "program": "dft", "known_error": "In our tests on 21 metals, its reflectance near 633 nm missed the measured one by 4 percentage points in the median, but by 19 to 28 in copper, TiN and AuAl₂, and in an earlier test by 38 in VN."}, "notes": ["The spectrum is that of independent particles, without local fields or spin–orbit coupling. The free electrons' damping isn't calculated, but taken as 0.1 eV. The transitions between bands are smeared by 0.1 eV, and their lifetimes, which would smooth peaks and dips, are left out.", "A reflectance is a flat surface's at normal incidence, and the colour is that of its mirror reflection in daylight. They and ε are means over polarisations. The film is free-standing and has that mean ε, and the sunlight is AM1.5G. The sphere is far smaller than the wavelength, and a value for a range is a mean over photon energy.", "These are the figures of the magnetic order that is given, and can change much with that order. The plasma energy and colour can be far off if the moments are false. r²SCAN+rVV10 misplaces the f levels of Eu, so the transitions from or to them are unreliable.", "The lowest plasmon is taken as the first energy at which ε₁ rises through zero with an ε₂ under 2, or under 5 if that zero is sharp. The strongest peak of energy loss can lie far higher.", "The remaining notes are on the crystal's structure and ground state.", "r²SCAN can make the volume of a compound of divalent Eu 5% too small."], "caution": "The crystal's structure or ground state is in some doubt; see the notes after the results.", "values": {"unscreened_plasma_energy_of_free_electrons_eV": 1.19, "least_unscreened_plasma_energy_over_polarisations_eV": 0.95, "polarisation_of_plasmon_and_onset": "along c", "lowest_plasmon_eV": 1.09, "interband_onset_eV": null, "width_of_clear_window_above_plasmon_eV": 0.0, "reflectance_percent": {"450 nm": 24, "550 nm": 23, "633 nm": 21, "650 nm": 20}, "permittivity_at_633_nm": {"ε1": 7.0, "ε2": 1.2}, "interband_ε2": {"0.5 eV": 24, "0.75 eV": 8.7, "1 eV": 2.9, "1.25 eV": 0.67, "1.5 eV": 0.65, "2 eV": 1.3, "3 eV": 3.8, "5 eV": 6.5}, "colour_CIELAB": {"L*": 55, "a*": -2, "b*": -2, "C*": 3}, "sunlight_absorbed_by_an_opaque_piece_percent": 76, "daylight_through_a_10_nm_film_percent": 72, "width_of_hyperbolic_range_eV": 0.0, "absorption_of_a_small_sphere_in_water_um2_per_um3": {"400 to 700 nm": 5.3, "700 to 1350 nm": 6.7}, "mean_interband_ε2_from_800_to_2500_nm": 5.8}, "structure": {"cell": {"a": 7.179, "b": 11.465, "c": 4.062}, "sites": [["Eu", "4g", 0.0902, 0.3182, 0], ["Sn", "2b", 0, 0, 0.5], ["S", "4g", 0.233, 0.0536, 0], ["S", "4h", 0.1288, 0.794, 0.5]], "relaxed_in": "r²SCAN+rVV10", "starting_structure": "a measured one from the Crystallography Open Database"}, "ground_state": {"method": "r²SCAN+rVV10", "program": "dft", "energy_above_hull_meV_per_atom": 16, "magnetic_order": "antiferromagnetic"}, "notes_on_the_results": {"notes": ["The free electrons' plasma energy is 1.19 eV (1.3 along a, 0.9 along b and 1.3 along c). The plasmon is given for light polarised along c, where the crystal conducts best. With the transitions between bands, the lowest plasmon lies at 1.09 eV, where that polarisation's ε₁ rises through zero and ε₂, with the free electrons' part, is 1.4. By axis, the lowest plasmons are: none under 8 eV (a zero at 1.06 eV is too damped) along a, none under 8 eV (a zero at 1.12 eV is too damped) along b and 1.09 eV along c.", "Up to 8 eV, the mean ε₂ of the transitions between bands has local peaks of 4.3 at 3.4 eV and 10 at 5.6 eV. For light polarised along c, the ε₂ of the transitions between bands is already over 1 at 0.3 eV, the lowest energy that is looked at, so no onset is given. But it falls under 1 higher up. Counting only energies below 5 eV, it stays there longest from 1.12 eV, and that stretch ends at 1.55 eV. It is over 1 at the plasmon, so no clear window, in which it would stay under 1, opens there.", "Between 0.5 and 5 eV, a small sphere of it in water absorbs with its most prominent peak at 0.96 eV, where its cross-section for each volume is 24 μm² per μm³ and ε is −2.4 + 2.9i for the polarisation that absorbs most. The sphere's plasmon needs ε₁ near −3.5 and a small ε₂.", "From 6.47 eV to 7.03 eV, ε₁ is negative for one polarisation and positive for another, and that is the widest of several such stretches. But to count as hyperbolic it has to be larger in size than ε₂ in both, and no such range is 0.05 eV wide. Within that stretch it comes nearest at 6.74 eV, where ε is −1.1 + 7.9i along a, 1.4 + 9.8i along b and 1.1 + 7.9i along c.", "The remaining notes are on the crystal's structure and ground state.", "Its volume ends 10% smaller than in the measured structure from which it began, which is beyond the usual error.", "The crystal's relaxation began in space group Pnma with 28 atoms in the primitive cell, and ended within 0.03 Å of the higher symmetry of space group Pbam.", "Learned potentials relaxed some other structures of this formula and put them higher, and DFT didn't calculate them, so one may still be lower.", "r²SCAN puts europium's filled 4f states too high, which often closes a gap. In that functional the crystal's electrons nearly fill whole bands, so the real one may well be a semiconductor.", "Spin–orbit coupling takes the ground state's density of states at the Fermi level from 0.65 to 1.17 per eV per atom. So large a change may come from a sharp peak, and is then unreliable.", "r²SCAN+rVV10 can choose the wrong magnetic order in a metal."]}, "run_times": {"this_property": ["r²SCAN+rVV10 single point with independent-particle optics (14 atoms, 270 k-points, 135-point k-mesh for the optics, 214 bands, k·p interpolation between the k-points, spin-polarised): 2.5 min on 16 vCPUs (AMD EPYC)."]}}